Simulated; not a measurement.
{"formula": "Cu2SiSe3", "space_group": "Cmc2_1", "property": "Bader charges", "method": {"name": "r²SCAN, with Bader's analysis of the density", "program": "our DFT code", "known_error": "In our tests on over 100 crystals, our DFT code's and VASP's mean charges of an element differed by 0.01 e in the median, and by about 0.3 e at most, in perchlorates, where our DFT code's match a calculation with all the electrons."}, "notes": ["A Bader charge is not an oxidation state: in a salt it's usually smaller, and in an alloy it also counts how the atoms share the space.", "Our own script averages the atoms' charges, and gives any maximum of the density on a bond between two like atoms of a non-metal or metalloid to those atoms.", "The remaining notes are on the crystal's structure and ground state.", "r²SCAN puts Cu's and Ag's filled d levels too high, so such a compound's gap is typically 0.6 to 1.1 eV too narrow, and can close."], "values": {"mean_charges_e": {"Cu": 0.43, "Si": 2.0, "Se": -0.95}, "mean_basin_volumes_Å3": {"Cu": 15.0, "Si": 9.9, "Se": 28.1}}, "structure": {"cell": {"a": 11.557, "b": 6.717, "c": 6.399}, "sites": [["Cu", "8b", 0.1627, 0.1639, 0], ["Si", "4a", 0, 0.3303, 0.4717], ["Se", "4a", 0, 0.3391, 0.8485], ["Se", "8b", 0.1639, 0.1739, 0.3731]], "relaxed_in": "r²SCAN", "starting_structure": "a calculated one from the Open Quantum Materials Database"}, "ground_state": {"method": "r²SCAN", "program": "our DFT code", "energy_above_hull_meV_per_atom": 24, "magnetic_order": "none"}, "run_times": {"this_property": ["Our DFT code, r²SCAN single point with Bader charges (12 atoms, 144 k-points): 98 s on 4 vCPUs (Intel Xeon)."]}}